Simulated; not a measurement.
{"formula": "C12H26S2", "space_group": "P-1", "property": "effective masses", "method": {"name": "r²SCAN+rVV10 without spin–orbit coupling or phonons, as the bare bands' conductivity masses, averaged over each edge's carriers at 300 K", "program": "The DFT code and BoltzTraP2 26.3.1"}, "notes": ["A carrier's mass is the harmonic mean over directions.", "The distance to the next band is the least at one k-point, among the states within 0.1 eV of the edge.", "A density-of-states mass gives the effective density of states at 300 K, and can lie under the conductivity mass where a band isn't parabolic.", "Values are capped at 50 mₑ. A heavier mass is only rough, and the interpolation's noise can make it far too light.", "Coordinates of k are in the reciprocal axes of the conventional cell.", "The remaining notes are on the crystal's structure and ground state.", "In a crystal of molecules, the gap in r²SCAN+rVV10 was typically 35 to 45% narrower than by G₀W₀ in our tests."], "caution": "Some of these results are doubtful; see the notes after them.", "structure": {"cell": {"a": 3.969, "b": 5.205, "c": 15.419, "alpha": 85.18, "beta": 87.43, "gamma": 87.89}, "sites": [["C", "2i", 0.0358, 0.4442, 0.2156], ["C", "2i", 0.0713, 0.3038, 0.7456], ["C", "2i", 0.1743, 0.4918, 0.1224], ["C", "2i", 0.2143, 0.3427, 0.6523], ["C", "2i", 0.3092, 0.09, 0.6129], ["C", "2i", 0.4538, 0.1265, 0.5197], ["H", "2i", 0.0177, 0.4191, 0.9203], ["H", "2i", 0.029, 0.452, 0.6118], ["H", "2i", 0.1464, 0.8209, 0.2522], ["H", "2i", 0.1782, 0.6837, 0.7827], ["H", "2i", 0.0689, 0.0705, 0.0805], ["H", "2i", 0.0866, 0.9704, 0.6149], ["H", "2i", 0.2283, 0.3414, 0.2553], ["H", "2i", 0.2586, 0.198, 0.7864], ["H", "2i", 0.2704, 0.2373, 0.479], ["H", "2i", 0.3836, 0.6235, 0.1186], ["H", "2i", 0.4361, 0.4631, 0.6501], ["H", "2i", 0.3227, 0.7549, 0.4823], ["H", "2i", 0.4931, -0.0198, 0.6538], ["S", "2i", 0.3527, 0.206, 0.0747]], "relaxed_in": "r²SCAN+rVV10", "starting_structure": "a measured one from the Crystallography Open Database"}, "values": {"electron_mass_mₑ": 2.2, "electron_masses_by_direction_mₑ": {"at 14° from a": 1.1, "at 15° from the normal to the ac plane": 2.1, "normal to the ab plane": "over 50"}, "electron_density_of_states_mass_mₑ": 3.6, "effective_density_of_conduction_states_at_300_K_per_cm3": 1.7e+20, "conduction_bottom_at": "zone-boundary point k = (0, 0, 0.5)", "distance_to_the_next_conduction_band_eV": 0.18, "hole_mass_mₑ": 5.6, "hole_masses_by_direction_mₑ": {"at 14° from b": 3.2, "at 14° from the normal to the bc plane": 4.7, "normal to the ab plane": "over 50"}, "hole_density_of_states_mass_mₑ": 4.1, "effective_density_of_valence_states_at_300_K_per_cm3": 2.1e+20, "valence_top_at": "zone-boundary point k = (0.5, 0.5, 0)", "distance_to_the_next_valence_band_eV": 0.49}, "ground_state": {"method": "r²SCAN+rVV10", "program": "dft", "energy_above_hull_meV_per_atom": 40, "magnetic_order": "none"}, "notes_on_the_results": {"notes": ["Electrons, whose edge lies at the zone-boundary point k = (0, 0, 0.5): 1.09 mₑ at 14° from a, 2.12 at 15° from the normal to the ac plane and 120 normal to the ab plane, with a harmonic mean of 2.15. Their density-of-states mass, with all bands and valleys, is 3.55 mₑ. At the edge's own wavevector, the next band lies 0.46 eV higher. Among the states within 0.1 eV of the edge, that vertical distance falls to about 0.18 eV.", "Holes, whose edge lies at the zone-boundary point k = (0.5, 0.5, 0): 3.22 mₑ at 14° from b, 4.71 at 14° from the normal to the bc plane and 120 normal to the ab plane, with a harmonic mean of 5.64. Their density-of-states mass, with all bands and valleys, is 4.15 mₑ. At the edge's own wavevector, the next band lies 0.61 eV lower. Among the states within 0.1 eV of the edge, that vertical distance falls to about 0.49 eV.", "HSE06 puts the conduction bottom at Γ, so the electrons' masses may differ from these.", "The remaining notes are on the crystal's structure and ground state.", "Its volume ends 11% smaller than in the measured structure from which it began. The calculation leaves out thermal and zero-point expansion."], "on_the_method": {"known_error": "We have no test on crystals of molecules or on bands as narrow as its holes', whose masses depend strongly on the functional, and whose real carriers often hop as small polarons."}}, "run_times": {"this_property": ["r²SCAN+rVV10 single point with band energies, 5 runs (40 atoms, 32 k-points): from 9 s (bands at 86 k-points) to 17 s (bands at 293 k-points) on 16 vCPUs (AMD EPYC), summing to 71 s.", "BoltzTraP2, band interpolation and Boltzmann transport (40 atoms, 5 bands, 606 irreducible k-points): 8 s on 4 vCPUs (AMD EPYC).", "Together these used 19 vCPU-minutes."]}}